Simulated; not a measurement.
{"subject": "Segregation of S in place of Ni to the coincidence interface of Pnma NiSi(010) with two sheets of graphene", "series": ["Guests in place of Ni at the coincidence interface of Pnma NiSi(010) with two sheets of graphene, in which the guest changes", "S in place of Ni at the interfaces of NiSi (MnP type), in which the other material or the faces that meet changes"], "method": "Plane-wave PAW r²SCAN+rVV10, at a cutoff of 480 eV, with no spin–orbit coupling, zero-point energy or entropy. The periodic cell has 214 sites and one guest for every 1.13 nm² of the interface, 7.5 Å from its images. Its size is fixed, and its second interface, whose atoms are held, is 15.1 Å away across the NiSi. The learned potential PET-MAD proposed forms at the interface from 72 starts. r²SCAN+rVV10 relaxed 6 of those forms, mostly the likeliest to be lowest. The perfect crystal, in a cell of 96 sites, was searched likewise. Throughout, the perfect crystal included, the guest replaces one Ni atom. It may prefer another sort of site, which isn't compared here. A guest beside a vacancy wasn't tried, and a large one may lie lower there. Nor was it tried on the sites of the C or inside that, where it may lie lower. Relaxations ran to 0.015 eV/Å, looser than the program's default, on 3 k-points with a Gaussian smearing of 0.25 eV. Each energy is a single point on 24 k-points, at a smearing of 0.15 eV, with a search for lower electronic states, extrapolated to no smearing. In those the program solves a few k-points and interpolates to the rest, which isn't its default, and the search's trials take a coarser mesh. The other cells' meshes are about as dense. The other methods are such single points on r²SCAN+rVV10's lowest structures, scaled to their own volume of NiSi: rev-vdW-DF2 (390 eV, lengths × 1.009) and RPBE+D4 (390 eV, lengths × 0.9953). Neighbours are an element's atoms up to 1.25 times as far as its nearest. A segregation energy is a form's energy less that of the guest's lowest form in the perfect crystal, so a negative one means that the interface binds it. Whether the guest would dissolve or precipitate isn't tested.", "known_errors": "In our tests on 6 cases at interfaces, twice the area moved the lowest segregation energy by 0.04 eV on average (8% of the mean size, and at most 0.11 eV), and the change in the work of separation by 0.07 eV on average (8% of the mean size, and at most 0.18 eV). Harder searches on other potentials found a form over 0.05 eV lower, in the bulk or at the interface, in none of 20 random cases, and on the faces in 4 of 20. None of those tests had a compound wire or SiO2. ", "lab_check": "Too few measurements could be compared to pass or fail our segregation energies at interfaces. Against the only one, a loosely measured enthalpy at Al's interface with Al₂O₃, r²SCAN bound the guest too weakly, by 57% of the measured size.", "clean_interface": {"method": "r²SCAN+rVV10", "surface_cells_of_wire_and_partner": [4, 21], "angle_between_their_shortest_lattice_vectors_deg": 12.6, "wire_strain_percent": 0, "partner_principal_strains_percent": [2.4, 1.0], "wire_thickness_A": 15.1, "partner_thickness_A": 6.9, "wire_atoms_in_a_full_layer": 16, "wire_atoms_added_at_the_interface": 2, "wires_outer_layers": [{"atoms": 18, "spacing_from_the_partners_first_layer_A": 3.51}], "pairs_across_the_interface": {"Ni-C": {"shortest_A": 3.1}, "Si-C": {"shortest_A": 3.19}}, "work_of_separation_J_m2": 0.41, "parted_face": "The faces keep the interface's own arrangement or number of atoms, so they aren't both perfect.", "work_of_adhesion_against_a_perfect_face_J_m2": 0.42, "work_of_parting_one_layer_within_the_wire_J_m2": 3.27, "found_by": "learned potentials' searches over translations and the number of the wire's formula units, with the lowest forms relaxed in r²SCAN+rVV10. The orientation and termination were chosen, and the interface was kept sharp."}, "in_the_perfect_crystal": [{"form": "in place of Ni", "r²SCAN+rVV10": {"site_without_the_guest": {"neighbours": "6 Si at a mean 2.33 Å and 4 Ni at a mean 2.66 Å", "Voronoi_volume_A3": 11.4}, "guest_off_that_site_A": 0.59, "guest_to_neighbours_A": {"Si": [2.2, 2.2, 2.38, 2.49], "Ni": [2.23]}, "guest_Voronoi_volume_A3": 13.2, "largest_move_of_the_host_A": 0.32, "guest_Bader_charge_e": -1.45}}], "at_the_interface": [{"form": "off its site, 0.8 Å from the plane, with one Ni site left empty 1.7 Å away", "such_places_per_nm2": 0.88, "r²SCAN+rVV10": {"site_without_the_guest": {"neighbours": "3 Si at a mean 2.22 Å and 4 Ni at a mean 2.54 Å", "Voronoi_volume_A3": 15.2}, "guest_off_that_site_A": 1.67, "guest_to_neighbours_A": {"Si": [2.18, 2.23], "Ni": [2.22, 2.68], "C": [2.89, 3.02, 3.05, 3.27, 3.29, 3.39, 3.52]}, "guest_Voronoi_volume_A3": 18.1, "largest_move_of_the_host_A": 0.26, "guest_Bader_charge_e": -1.19, "segregation_energy_eV": -4.48}}, {"form": "off its site, 0.9 Å from the plane, with one Ni site left empty 2.2 Å away", "such_places_per_nm2": 0.88, "r²SCAN+rVV10": {"site_without_the_guest": {"neighbours": "5 Si at a mean 2.28 Å and 3 Ni at a mean 2.61 Å", "Voronoi_volume_A3": 13.8}, "guest_off_that_site_A": 2.22, "guest_to_neighbours_A": {"Ni": [2.2, 2.57], "Si": [2.21, 2.22], "C": [2.96, 2.99, 3.26, 3.31, 3.53, 3.58, 3.59, 3.62]}, "guest_Voronoi_volume_A3": 17.6, "largest_move_of_the_host_A": 0.64, "guest_Bader_charge_e": -1.2, "segregation_energy_eV": -4.0}}, {"form": "in place of Ni, 1.3 Å from the plane", "such_places_per_nm2": 0.88, "r²SCAN+rVV10": {"site_without_the_guest": {"neighbours": "4 Si at a mean 2.25 Å and 4 Ni at a mean 2.59 Å", "Voronoi_volume_A3": 14.1}, "guest_off_that_site_A": 0.83, "guest_to_neighbours_A": {"Ni": [2.26, 2.41], "Si": [2.31, 2.31]}, "guest_Voronoi_volume_A3": 18.7, "largest_move_of_the_host_A": 1.97, "guest_Bader_charge_e": -1.09, "segregation_energy_eV": -3.8}}, {"form": "off its site, 1.1 Å from the plane, with one Ni site left empty 1.9 Å away", "such_places_per_nm2": 0.88, "r²SCAN+rVV10": {"site_without_the_guest": {"neighbours": "4 Si at a mean 2.24 Å and 4 Ni at a mean 2.75 Å", "Voronoi_volume_A3": 16.0}, "guest_off_that_site_A": 1.89, "guest_to_neighbours_A": {"Si": [2.16, 2.19], "Ni": [2.38]}, "guest_Voronoi_volume_A3": 19.8, "largest_move_of_the_host_A": 0.23, "guest_Bader_charge_e": -1.24, "segregation_energy_eV": -3.78}}, {"form": "off its site, 1.2 Å from the plane, with one Ni site left empty 1.6 Å away", "such_places_per_nm2": 0.88, "r²SCAN+rVV10": {"site_without_the_guest": {"neighbours": "5 Si at a mean 2.34 Å and 3 Ni at a mean 2.74 Å", "Voronoi_volume_A3": 15.4}, "guest_off_that_site_A": 1.58, "guest_to_neighbours_A": {"Si": [2.2, 2.37], "Ni": [2.22]}, "guest_Voronoi_volume_A3": 20.1, "largest_move_of_the_host_A": 1.32, "guest_Bader_charge_e": -1.12, "segregation_energy_eV": -3.71}}, {"form": "off its site, 1.3 Å from the plane, with one Ni site (the roomiest) left empty 1.5 Å away", "such_places_per_nm2": 0.88, "r²SCAN+rVV10": {"site_without_the_guest": {"neighbours": "4 Si at a mean 2.25 Å and 4 Ni at a mean 2.79 Å", "Voronoi_volume_A3": 16.3}, "guest_off_that_site_A": 1.5, "guest_to_neighbours_A": {"Si": [2.21, 2.36], "Ni": [2.21]}, "guest_Voronoi_volume_A3": 20.0, "largest_move_of_the_host_A": 1.3, "guest_Bader_charge_e": -1.11, "segregation_energy_eV": -3.62}}], "lowest_form": {"segregation_energy_eV": {"r²SCAN+rVV10": -4.48, "rev-vdW-DF2": -4.04, "RPBE+D4": -4.38}, "agreement": "The methods agree on the sign. In r²SCAN+rVV10, rev-vdW-DF2 and RPBE+D4 the interface binds the guest. They span 0.44 eV, or 10% of the largest."}, "cohesion": {"method": "The cell is parted between its two materials by 13 Å of vacuum, with a dipole correction, and relaxed. The change in the work of separation is the guest's energy on the faces less that in its lowest form at the interface (Rice and Wang's measure), so a positive one strengthens it and a negative one embrittles it. This is ideal brittle parting, with no plasticity, and it matters only as far as the guest gathers there. r²SCAN+rVV10 relaxed 3 of the potential's forms on the faces. The two materials stay joined at the cell's second interface.", "lab_check": "This sort missed its lab check, of the sign of a guest's effect on adhesion. With the guest in the lowest form that counted on either face, r²SCAN (in some cases r²SCAN+rVV10) had the right sign in 12 of 13 cases where it lowers a measured adhesion, and in 6 of 11 where it raises one (3 of 11 before we found values on oxides' faces unsound, and stopped counting them). With the guest kept on the wire's face those were 9 of 13 and 9 of 11. Most of the measurements are loose, and a bare face can be far more reactive than a real one.", "with_the_guest_on_the_face_of_the_wire": {"form": "0.9 Å beyond the outermost plane of the face of NiSi, with one Ni site left empty 1.8 Å away", "r²SCAN+rVV10": {"site_without_the_guest": {"neighbours": "3 Si at a mean 2.22 Å and 4 Ni at a mean 2.52 Å"}, "guest_off_that_site_A": 1.83, "guest_to_neighbours_A": {"Si": [2.22, 2.26], "Ni": [2.35]}, "largest_move_of_the_host_A": 0.25, "guest_Bader_charge_e": -1.15, "change_in_work_function_eV": -0.02, "segregation_energy_eV": -5.1}, "change_in_work_of_separation_eV_per_guest": {"r²SCAN+rVV10": -0.62, "rev-vdW-DF2": -0.49, "RPBE+D4": -0.64}, "at_this_coverage": {"r²SCAN+rVV10": {"J_m2": -0.09, "percent_of_the_clean_work": -21.4}}, "agreement": "The methods agree on the sign. In r²SCAN+rVV10, rev-vdW-DF2 and RPBE+D4 it lowers the work of this parting, which may not be the easiest. They span 0.15 eV, or 23% of the largest."}, "with_the_guest_on_the_face_of_the_other_material": "No form there counted, so there's no value, though that parting may be the easier one."}, "structure": {"about": "The lowest form at the interface, relaxed in r²SCAN+rVV10, in Å, from the guest outwards. The interface is normal to z.", "cell": [[5.098, 5.557, 0.0], [-10.196, 11.113, 0.0], [0.399, -1.539, 21.963]], "atoms": "S 0.00 0.00 0.00; Si -1.87 0.47 -1.02; Ni 0.03 1.92 -1.13; Si 1.12 -1.62 -1.05; Ni -0.08 -0.18 -2.68; C 0.55 -0.56 2.78; C 0.88 0.85 2.76; C -0.83 -1.00 2.75; C -0.18 1.82 2.71; C -1.88 -0.03 2.70; C -1.55 1.38 2.68; Si 1.61 1.37 -2.68; C 1.60 -1.53 2.74; Si 3.44 0.53 -0.95; Si -0.91 -2.36 -2.60; C 2.25 1.29 2.72; Ni 2.42 -0.79 -2.77; C -1.15 -2.41 2.72; Ni -2.62 -0.87 -2.64; Ni -2.61 2.57 -1.13; Ni 2.60 2.60 -1.13; Ni 0.17 -3.67 -1.13; Ni 3.44 -1.69 -0.66; C 2.98 -1.09 2.70; C 0.15 3.23 2.66; C 1.28 -2.94 2.71; C -3.25 -0.47 2.65; Si 0.84 4.04 -1.03; Si -1.01 3.21 -2.60; C 3.30 0.32 2.70; C -0.10 -3.38 2.70; C -2.61 2.35 2.62; Si 2.44 -3.78 -0.49; Si -1.69 0.41 -4.29; Si 0.84 -1.44 -4.33; C -2.52 -2.85 2.70; Si -3.61 1.31 -2.68; Ni -0.03 1.93 -4.30; C 1.52 3.67 2.67; C -0.91 4.20 2.61; C -4.30 0.50 2.61; C -2.28 3.76 2.60; C -3.98 1.91 2.60; C 4.03 -2.06 2.67; C 2.33 -3.91 2.68; Si 1.57 -4.35 -2.74; Si 3.94 -2.46 -2.75; C -0.42 -4.79 2.68; Si 3.40 0.44 -4.36; Ni -5.11 1.90 -1.10; Ni 4.95 -0.28 -2.62; Ni -2.60 2.61 -4.27; Ni -0.03 -3.63 -4.33; Ni 2.55 2.63 -4.34; C 3.71 -3.47 2.66; Ni 2.48 -3.00 -4.39; Ni -0.15 5.36 -2.65; C -0.56 0.43 5.94; Si 0.84 4.11 -4.28; C 0.49 -0.54 5.95; Ni -0.12 -0.17 -5.99; Si -4.37 4.02 -0.94; Ni -2.72 4.74 -2.54; Si 5.74 -1.74 -1.00; Ni 4.68 -3.79 -1.14; C -0.58 5.61 2.60; C -0.24 1.84 5.93; C 5.41 -1.62 2.65; C 1.87 -0.10 5.96; C -1.94 -0.01 5.94; C 0.17 -1.95 5.96; C 2.01 -5.33 2.66; Si 1.56 1.33 -5.96; C -3.33 4.73 2.59; C -5.03 2.88 2.60; C 0.63 -5.77 2.66; Si -1.78 6.12 -1.00; C 1.14 2.29 5.93; C 2.19 1.31 5.94; Si -0.98 -2.36 -5.99; C -2.26 -1.42 5.94; C -1.21 -2.39 5.95; Ni 2.42 -0.87 -6.01; Ni -2.67 -0.85 -5.96; C -1.29 2.82 5.93; C -2.99 0.96 5.94; C 2.92 -1.07 5.97; C 1.22 -2.92 5.98; Si -1.00 3.18 -5.95; C -4.71 4.29 2.60; C -2.66 2.37 5.94; C 2.59 -2.48 5.98; Ni -5.17 1.89 -4.36; C 4.76 -4.44 2.63; Si -3.53 1.32 -5.95; Si 3.61 -6.02 -0.74; C -3.64 -1.86 5.93; C -1.53 -3.80 5.95; C -1.63 6.58 2.59; C -3.01 6.14 2.59; Si -4.27 4.10 -4.30; C -6.41 2.44 2.60; C -0.97 4.22 5.93; Si -6.09 3.15 -2.69; C -4.36 0.52 5.93; C 4.29 -0.63 5.98; Ni 2.36 -6.49 -2.70; C 0.90 -4.33 5.98; C 6.46 -2.59 2.62; Si 5.88 -1.50 -4.32; C 3.06 -6.30 2.63; Si -1.78 5.93 -4.26; Si 1.54 -4.28 -6.01; Si 3.34 -5.21 -4.33; C 0.41 4.67 5.94; Ni 5.03 -3.70 -4.34; Si 4.10 -2.40 -5.99; C -0.48 -4.77 5.97; C -3.72 3.34 5.94; C 6.13 -4.00 2.61; Ni 4.96 -0.21 -6.00; C 4.43 -5.85 2.62; C 3.65 -3.45 5.97; Si 0.82 -1.47 -7.64; Si -1.73 0.41 -7.63; Ni -0.04 1.92 -7.62; Ni -5.26 5.35 -2.70; Ni -0.13 5.37 -5.95; Ni -2.68 4.67 -5.96; C -2.02 5.20 5.94; Ni -7.60 2.78 -1.01; C -5.42 1.49 5.94; C 5.35 -1.60 5.98; C 1.95 -5.30 5.98; Si -3.63 6.96 -2.52; C -3.39 4.75 5.94; C -5.09 2.90 5.94; C 5.02 -3.01 5.97; Si 3.37 0.42 -7.64; C 3.32 -4.86 5.97; Ni 2.51 2.60 -7.62; Ni -2.58 2.59 -7.62; Ni -0.04 -3.65 -7.65; Ni 2.50 -2.98 -7.64; C 2.73 -7.71 2.61; Si 0.82 4.10 -7.61; C -1.69 6.61 5.94; Si -6.12 3.17 -5.98; C 1.62 -6.71 5.97; Ni 2.39 -6.46 -6.00; Ni -0.13 -0.18 -9.27; Ni -5.14 1.89 -7.61; C -4.45 5.72 5.95; C 6.08 -3.98 5.96; C -6.14 3.87 5.96; C 4.38 -5.83 5.96; Si 1.55 1.32 -9.29; Ni -2.63 8.11 -4.31; Si -0.56 1.70 9.40; Ni -5.24 5.35 -5.99; Si 1.97 -0.29 9.40; Ni 2.42 -0.88 -9.27; Ni 0.25 -1.74 9.47; Si -4.28 4.08 -7.63; Si -1.00 -2.37 -9.31; Ni -2.68 -0.87 -9.26; Si -3.55 6.85 -5.98; Si 5.91 -1.49 -7.65; Si -1.73 5.94 -7.62; Si 3.37 -5.17 -7.64; Si -0.99 3.18 -9.29; Ni 5.05 -3.67 -7.64; Si -3.11 -0.29 9.40; C -2.75 7.58 5.96; Si -3.54 1.32 -9.29; Ni -2.30 -2.41 9.48; C 2.68 -7.68 5.97; Ni 2.79 -2.41 9.48; Si -0.58 -3.85 9.41; Ni 0.26 3.82 9.47; Ni -2.30 3.13 9.48; Si 1.55 -4.26 -9.31; Si 4.10 -2.39 -9.31; Ni 4.97 -0.20 -9.28; Ni -0.12 5.37 -9.26; Ni -2.67 4.67 -9.27; Ni 5.34 -1.74 9.49; Si 0.84 -1.46 -10.96; Si -1.71 0.39 -10.95; Ni -0.04 1.92 -10.95; Si -5.67 1.69 9.41; Si 4.52 -3.86 9.41; Si -3.11 5.25 9.41; Si 1.97 -5.86 9.42; Ni -4.84 3.81 9.49; Ni -2.60 8.12 -7.64; Si 3.38 0.39 -10.96; Ni 2.50 2.58 -10.95; Ni -2.58 2.57 -10.94; Ni -0.05 -3.64 -10.95; Si -6.09 3.16 -9.29; Ni 2.42 -6.45 -9.28; Ni 2.50 -2.99 -10.95; Si 0.84 4.10 -10.95; Ni -5.22 5.35 -9.28; Si -3.54 6.85 -9.30; Ni -5.14 1.90 -10.95; Si -4.25 4.08 -10.96; Si 5.94 -1.48 -10.96; Si -1.70 5.93 -10.96; Si 3.39 -5.17 -10.96; Ni 5.05 -3.66 -10.95; Ni 2.80 -7.98 9.48; Ni -2.59 8.12 -10.94"}, "run_times": ["r²SCAN+rVV10 stresses of the perfect crystal, for its lattice, in the DFT code (8 atoms): 113 s on 16 vCPUs (AMD EPYC).", "relaxations with the learned potential PET-MAD, which propose the guest's sites, 3 runs (96 to 214 atoms): 99 to 798 s each on 16 vCPUs (AMD EPYC, Intel Xeon).", "r²SCAN+rVV10 relaxation, 14 runs (96 to 214 atoms): 108 to 1,583 s each on 8 vCPUs (AMD EPYC, Intel Xeon).", "r²SCAN+rVV10 single point, with a search for lower electronic states, in the DFT code, 2 runs (96 atoms): 497 to 674 s each on 8 vCPUs (AMD EPYC, Intel Xeon).", "rev-vdW-DF2 stresses of the perfect crystal, for its lattice, in the DFT code (8 atoms): 86 s on 16 vCPUs (AMD EPYC).", "rev-vdW-DF2 single point, with a search for lower electronic states, in the DFT code, 2 runs (96 atoms): 290 to 314 s each on 8 vCPUs (AMD EPYC).", "RPBE+D4 stresses of the perfect crystal, for its lattice, in the DFT code (8 atoms): 76 s on 16 vCPUs (AMD EPYC).", "RPBE+D4 single point, with a search for lower electronic states, in the DFT code, 2 runs (96 atoms): 195 to 304 s each on 8 vCPUs (AMD EPYC).", "r²SCAN+rVV10 single point, with a search for lower electronic states, in the DFT code, 7 runs (214 atoms): 754 to 2,706 s each on 16 vCPUs (AMD EPYC, AMD EPYC 9755, Intel Xeon).", "rev-vdW-DF2 single point, with a search for lower electronic states, in the DFT code, 2 runs (214 atoms): 25 to 38 s each on one H100.", "rev-vdW-DF2 single point, with a search for lower electronic states, in the DFT code, 2 runs (214 atoms): 20 to 29 s each on one H200.", "RPBE+D4 single point, with a search for lower electronic states, in the DFT code, 2 runs (214 atoms): 29 to 31 s each on one H100.", "RPBE+D4 single point, with a search for lower electronic states, in the DFT code, 2 runs (214 atoms): 21 to 37 s each on one H200.", "r²SCAN+rVV10 relaxation (214 atoms): 27 s on one H200.", "r²SCAN+rVV10 relaxation, 6 runs (214 atoms): 460 to 1,766 s each on 16 vCPUs (AMD EPYC, AMD EPYC 9R45, Intel Xeon, Intel Xeon 6975P-C).", "r²SCAN+rVV10 single point, with a search for lower electronic states, in the DFT code (214 atoms): 59 s on one H200.", "r²SCAN+rVV10 single point, with a search for lower electronic states, in the DFT code (214 atoms): 74 s on one H100."]}